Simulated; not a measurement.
{"formula": "Pd4Pt4Cu", "space_group": "I4/mmm", "property": "plasma frequency and Fermi velocity", "method": {"name": "r²SCAN", "program": "The DFT code and BoltzTraP2 26.3.1", "known_error": "In our tests on 28 metals, its plasma frequencies missed the measured ones by 13% in the median and were mostly too high, most of all in the magnets Fe and FeSn, at 1.7 and 2.6 times the measured."}, "notes": ["BoltzTraP2 interpolated the bands from 7017 irreducible k-points. The sums over the Fermi surface are at 300 K, without spin–orbit coupling. The plasma frequency is Drude's, unscreened. All electrons are taken to have one mean free path λ, which isn't calculated. Correlations that make electrons heavier are left out."], "values": {"plasma_frequency_eV": 5.49, "rms_fermi_velocity_1e5_m_per_s": 3.61, "resistivity_times_mean_free_path_1e-16_ohm_m2": 7.01, "lowest_plasma_frequency_eV": 5.43, "highest_plasma_frequency_eV": 5.51, "resistivity_times_mean_free_path_along_best_axis_1e-16_ohm_m2": 6.95, "resistivity_times_mean_free_path_along_worst_axis_1e-16_ohm_m2": 7.14}, "structure": {"cell": {"a": 8.229, "c": 3.919}, "sites": [["Pd", "8i", 0.3288, 0, 0], ["Pt", "8h", 0.3369, 0.3369, 0], ["Cu", "2a", 0, 0, 0]], "relaxed_in": "r²SCAN", "starting_structure": "a calculated one from the Alexandria database"}, "ground_state": {"method": "r²SCAN", "program": "dft", "energy_above_hull_meV_per_atom": 26, "magnetic_order": "none"}, "notes_on_the_results": {"notes": ["The plasma frequency is 5.51 eV in the ab plane and 5.43 along c, with a root mean square of 5.49. On their own k-mesh, these sums have 1.31 states per eV and atom at the Fermi level.", "The resistivity times λ is 6.95 × 10⁻¹⁶ Ω m² in the ab plane and 7.14 along c, with a harmonic mean of 7.01."]}, "run_times": {"this_property": ["r²SCAN single point with band energies, 2 runs (9 atoms, 320 k-points): 20 s (bands at 78 k-points) and 25 s (bands at 159 k-points) on 4 vCPUs (AMD EPYC).", "r²SCAN single point with band energies, 19 runs (9 atoms, 320 k-points): from 13 s (bands at 877 k-points) to 27 s (bands at 878 k-points) on 16 vCPUs (AMD EPYC), summing to 5.4 min.", "BoltzTraP2, band interpolation and Boltzmann transport, 5 runs (9 atoms): from 15 s (11 bands, 357 irreducible k-points) to 53 s (11 bands, 2,418 irreducible k-points) on 4 vCPUs (AMD EPYC), summing to 2.0 min.", "BoltzTraP2, band interpolation and Boltzmann transport (9 atoms, 11 bands, 7,017 irreducible k-points): 5.6 min on 32 vCPUs (AMD EPYC).", "Together these used 4.6 vCPU-hours."]}}